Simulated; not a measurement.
{"formula": "Ca2PtZn7", "space_group": "P-4m2", "property": "relaxed structure and formation energy", "method": {"name": "r²SCAN", "program": "dft", "known_error": "On alloys and other crystals with few anions or none in our tests, it missed measured formation enthalpies by 0.05 eV per atom and volumes by 1.5% on average. Its competing phases and elements may have used any of our builds. Put on one zero, their energies agreed within 0.13 meV per atom in nine of ten, but about one magnetic run in fifty ended in another state."}, "notes": ["The values with spin–orbit coupling rest on a further run, with no atom moved. All the others leave it out.", "The hull is built from a list of measured and predicted phases of these elements, in the same method. Most of those were relaxed by a learned potential and then loosely by DFT, which in a few left the potential's cell as it was.", "In our tests the cohesive energies of 22 transition metals missed by 0.4 eV per atom on average, and a compound carries its elements' errors in proportion.", "The states at the Fermi level are averaged over about 0.1 eV.", "A label such as Zn1 counts that element's sites, in the structure's order.", "The formation energy is relative to fcc Ca, fcc Pt and hcp Zn.", "Our list of phases has no other structure of this formula, so none was compared."], "values": {"formation_energy_eV_per_atom": -0.368, "energy_above_hull_meV_per_atom": 63, "cohesive_energy_eV_per_atom": 2.38, "band_gap_eV": 0.0, "states_at_fermi_level_per_eV_per_atom": 0.42, "unenhanced_sommerfeld_coefficient_mJ_per_K2_per_mol_of_atoms": 0.99, "density_g_per_cm3": 6.65, "volume_Å3_per_atom": 18.3, "magnetic_order": "none", "formation_energy_with_spin_orbit_eV_per_atom": -0.361, "band_gap_with_spin_orbit_eV": 0.0, "states_at_fermi_level_with_spin_orbit_per_eV_per_atom": 0.42, "dimensions_of_bonding": 3, "is_polar": false, "nearest_neighbours_Å": {"Zn–Zn": 2.48, "Pt–Zn": 2.54, "Ca–Zn": 3.13}, "neighbours": {"Ca": "14 Zn (8 at 3.13, 2 at 3.42 and 4 at 3.44 Å) and 2 Pt at 3.42 Å", "Pt": "8 Zn (4 at 2.54 and 4 at 2.88 Å) and 4 Ca at 3.42 Å [distorted cuboctahedron]", "Zn1": "4 Zn at 2.54 Å, 4 Pt at 2.88 Å and 4 Ca at 3.42 Å [distorted cuboctahedron]", "Zn2 and Zn3": "8 Zn (4 at 2.55 and 4 at 2.88 Å) and 4 Ca at 3.44 Å [distorted cuboctahedron]", "Zn4": "5 Zn (1 at 2.48 and 4 at 2.55 Å) and 4 Ca at 3.13 Å", "Zn5": "3 Zn (1 at 2.48 and 2 at 2.54 Å), 2 Pt at 2.54 Å and 4 Ca at 3.13 Å"}, "lowest_mixture_of_other_formulas": [{"formula": "CaZn5", "space_group": "P6/mmm", "share_of_atoms": 0.523, "formation_energy_eV_per_atom": -0.263, "structure_is_from": "the Materials Project"}, {"formula": "CaPtZn", "space_group": "Pnma", "share_of_atoms": 0.3, "formation_energy_eV_per_atom": -0.862, "structure_is_by_analogy": true}, {"formula": "Ca4Zn51", "space_group": "R-3", "share_of_atoms": 0.177, "formation_energy_eV_per_atom": -0.196, "structure_is_from": "the Materials Project"}], "energy_above_that_mixture_meV_per_atom": 63}, "structure": {"cell": {"a": 4.071, "c": 11.041}, "sites": [["Ca", "2g", 0, 0.5, 0.2493], ["Pt", "1a", 0, 0, 0], ["Zn", "1b", 0.5, 0.5, 0], ["Zn", "1c", 0.5, 0.5, 0.5], ["Zn", "1d", 0, 0, 0.5], ["Zn", "2g", 0, 0.5, 0.6386], ["Zn", "2g", 0, 0.5, 0.8628]], "relaxed_in": "r²SCAN", "before_relaxation": {"source": "a calculated one from the Alexandria database", "space_group": "P-4m2", "cell": {"a": 4.069, "c": 11.409}, "sites": [["Ca", "2g", 0, 0.5, 0.2485], ["Pt", "1a", 0, 0, 0], ["Zn", "1b", 0.5, 0.5, 0], ["Zn", "1c", 0.5, 0.5, 0.5], ["Zn", "1d", 0, 0, 0.5], ["Zn", "2g", 0, 0.5, 0.641], ["Zn", "2g", 0, 0.5, 0.8601]]}}, "notes_on_the_results": {"notes": ["DFT reaches this structure both by itself and after a learned potential has taken the relaxation's first steps. No distortion of lower symmetry was looked for, except any that an order of spins or orbitals brings, so the crystal may be unstable against one.", "No lower state came from starting with parallel spins."]}, "run_times": {"relaxation_and_ground_state": ["The learned potential PET-MAD, first guess at the structure, which DFT may not use (10 atoms): 16 s on 4 vCPUs (AMD EPYC).", "r²SCAN single point, 6 runs (10 atoms): from 12 s (196 k-points, light settings) to 25 s (486 k-points) on 4 vCPUs (AMD EPYC), summing to 1.9 min.", "r²SCAN relaxation, 3 runs (10 atoms): from 15 s (100 k-points, 2 steps) to 32 s (100 k-points, 10 steps) on 4 vCPUs (AMD EPYC), summing to 73 s.", "r²SCAN relaxation (10 atoms, 486 k-points, 9 steps): 26 s on 16 vCPUs (AMD EPYC).", "r²SCAN single point with band energies (10 atoms, 256 k-points, bands at 126 k-points): 12 s on 16 vCPUs (AMD EPYC).", "r²SCAN single point with density of states (10 atoms, 147 k-points, 1,176-point k-mesh for the density of states): 26 s on 4 vCPUs (AMD EPYC).", "r²SCAN+SOC single point with density of states (10 atoms, 147 k-points, 1,176-point k-mesh for the density of states): 47 s on 16 vCPUs (AMD EPYC).", "Together these used 38 vCPU-minutes."]}}